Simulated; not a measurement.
{"formula": "Gd2SiO4(CO3)", "space_group": "P-1", "property": "relaxed structure and formation energy", "method": {"name": "r²SCAN", "program": "dft", "known_error": "On oxides and halides in our tests, it missed measured formation enthalpies by 0.07 eV per atom and volumes by 1% on average. Its competing phases and elements may have used any of our builds. Put on one zero, their energies agreed within 0.13 meV per atom in nine of ten, but about one magnetic run in fifty ended in another state."}, "notes": ["A learned potential took the relaxation's first steps, and DFT finished it. No distortion of lower symmetry was looked for, except any that an order of spins or orbitals brings, so the crystal may be unstable against one.", "The hull is built from a list of measured and predicted phases of these elements, in the same method. Most of those were relaxed by a learned potential and then loosely by DFT, which in a few left the potential's cell as it was.", "A label such as Gd1 counts that element's sites, in the structure's order.", "Our list of phases has no other structure of this formula, so none was compared.", "The gap in r²SCAN is typically 20 to 30% too narrow, by our tests.", "r²SCAN can choose the wrong magnetic order, or give one to a crystal that really has none."], "structure": {"cell": {"a": 6.538, "b": 6.629, "c": 6.749, "alpha": 95.47, "beta": 116.58, "gamma": 92.09}, "sites": [["Gd", "2i", 0.2382, 0.3371, 0.3061], ["Gd", "2i", 0.249, 0.0878, 0.7965], ["Si", "2i", 0.2391, 0.8444, 0.2619], ["C", "2i", 0.3076, 0.591, 0.7669], ["O", "2i", 0.0129, 0.254, 0.9291], ["O", "2i", 0.1607, 0.7182, 0.7512], ["O", "2i", 0.1675, 0.0168, 0.4096], ["O", "2i", 0.236, 0.4082, 0.6646], ["O", "2i", 0.3792, 0.6736, 0.4118], ["O", "2i", 0.3814, 0.9685, 0.1592], ["O", "2i", 0.4772, 0.3555, 0.1211]], "relaxed_in": "r²SCAN", "before_relaxation": {"source": "a guess, made by putting other elements into another crystal's structure, and relaxing or resizing it with learned potentials", "space_group": "P-1", "cell": {"a": 6.536, "b": 6.653, "c": 6.738, "alpha": 95.59, "beta": 116.44, "gamma": 92.55}, "sites": [["Gd", "2i", 0.2441, 0.331, 0.3098], ["Gd", "2i", 0.2494, 0.0847, 0.7972], ["Si", "2i", 0.2358, 0.8422, 0.2593], ["C", "2i", 0.3029, 0.5898, 0.7665], ["O", "2i", 0.0185, 0.2488, 0.9353], ["O", "2i", 0.1537, 0.7151, 0.7475], ["O", "2i", 0.1705, 0.0136, 0.4123], ["O", "2i", 0.2353, 0.4051, 0.6667], ["O", "2i", 0.3715, 0.6688, 0.405], ["O", "2i", 0.3825, 0.9667, 0.1599], ["O", "2i", 0.4816, 0.3515, 0.1212]]}}, "values": {"formation_energy_eV_per_atom": -3.06, "energy_above_hull_meV_per_atom": 0, "cohesive_energy_eV_per_atom": 6.72, "band_gap_eV": 4.5, "gap_is_direct": false, "least_direct_gap_eV": 4.51, "density_g_per_cm3": 5.98, "volume_Å3_per_atom": 11.79, "magnetic_order": "antiferromagnetic", "kind_of_order_is_decided_in_this_method": true, "net_moment_μB_per_formula_unit": 0.0, "dimensions_of_bonding": 3, "is_polar": false, "nearest_neighbours_Å": {"C–O": 1.28, "Si–O": 1.61, "Gd–O": 2.29}, "neighbours": {"Gd1": "8 O (7 at 2.29 to 2.47 and 1 at 2.89 Å) [1 more O at 3.37 Å]", "Gd2": "8 O at 2.35 to 2.51 Å", "Si": "4 O (1 at 1.61, 2 at 1.63 and 1 at 1.66 Å) [SiO₄ tetrahedron, angles 101 to 114°]", "C": "3 O (2 at 1.28 and 1 at 1.29 Å)", "O1 and O5": "1 Si at 1.61 to 1.63 Å and 2 Gd at 2.29 to 2.38 Å", "O2, O4 and O7": "1 C at 1.28 to 1.29 Å and 2 Gd at 2.37 to 2.51 Å", "O3": "1 Si at 1.66 Å and 3 Gd (1 at 2.39, 1 at 2.41 and 1 at 2.47 Å)", "O6": "1 Si at 1.63 Å and 3 Gd (1 at 2.35, 1 at 2.43 and 1 at 2.89 Å)"}, "shortest_distances_of_other_pairs_Å": {"Gd–Si": 3.09, "Gd–C": 3.22, "Gd–Gd": 3.54, "Si–Si": 3.83}, "lowest_mixture_of_other_formulas": [{"formula": "Gd2(CO3)3", "space_group": "I2_13", "share_of_atoms": 0.424, "formation_energy_eV_per_atom": -2.402, "structure_is_by_analogy": true}, {"formula": "Gd2Si2O7", "space_group": "P-1", "share_of_atoms": 0.333, "formation_energy_eV_per_atom": -3.444, "structure_is_from": "the Materials Project"}, {"formula": "Gd2SiO5", "space_group": "P2_1/c", "share_of_atoms": 0.242, "formation_energy_eV_per_atom": -3.57, "structure_is_from": "the Materials Project"}], "energy_above_that_mixture_meV_per_atom": -28}, "notes_on_the_results": {"notes": ["Through its 8 O, Gd1 shares a face with 1 Gd, edges with 3 Gd and 1 Si, and corners with 1 Gd, 3 Si and 3 C. Through its 8 O, Gd2 shares a face with 1 Gd, edges with 4 Gd and 1 Si, and corners with 1 Gd, 3 Si and 3 C. Through its 4 O, Si shares edges with 2 Gd, and corners with 6 Gd. Through its 3 O, C shares corners with 6 Gd.", "The formation energy is relative to ferromagnetic hcp Gd, diamond Si, graphite and O₂ molecules.", "The relaxed crystal is itself among the listed phases, one built by analogy with a form of Y₂SiCO₇.", "The band gap is indirect, from Γ to the zone-boundary point k = (0, 0.5, −0.5). The least direct gap lies at Γ. Here k is in the reciprocal axes of the conventional cell."]}, "run_times": {"relaxation_and_ground_state": ["The learned potential PET-OMat, first guess at the structure, which DFT may not use (22 atoms): 15 s on 4 vCPUs (AMD EPYC).", "r²SCAN single point, 43 runs (spin-polarised): from 6 s (22 atoms, 48 k-points, light settings) to 89 s (22 atoms, 168 k-points) on 16 vCPUs, summing to 14 min.", "r²SCAN relaxation (22 atoms, 48 k-points, spin-polarised, 7 steps): 30 s on 16 vCPUs (Intel Xeon).", "r²SCAN single point with band energies, 2 runs (22 atoms, 168 k-points, spin-polarised): 84 s (bands at 22 k-points) and 2.9 min (bands at 155 k-points) on 16 vCPUs (Intel Xeon).", "Together these used 4.9 vCPU-hours."]}}